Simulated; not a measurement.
{"material": "amorphous SiO₂/largely crystalline HfO₂ with an oxide layer of 75% Th and 25% B", "family": "dipole layers between amorphous silica and largely crystalline hafnia", "design": {"dopant": "B", "codopant": "Th", "share": 75}, "added_cations_1e14_per_cm2": {"B": 1.81, "Th": 5.44}, "method": "Learned potentials made this structure. NEP89 quenched the two films, and PET-MAD relaxed them, and then, with every mass set to 25 u, melted the middle of the stack at 5000 K, held it at 3200 K for 4.5 ps, cooled it to 1400 K in 9 ps and then to 100 K, and relaxed it. r²SCAN at 500 eV (PAW, Γ point, dipole correction) then relaxed it for up to 12 steps, towards 0.12 eV/Å. Atoms tagged 0 stayed where the potentials put them, and those tagged 2 moved as one body. The undoped stacks' and crystalline oxides' values were calculated beforehand in the DFT code, with the same PAW files. A threshold shift is the vacuum step of a blank, which is the same stack with a layer of HfO₂, less this stack's.", "check_against_measurements": "This method missed its check: for six elements, differences between mean shifts were 0.32 V off, where 0.25 was allowed and predicting no change gives 0.44. That supports a large change's direction, and not its size. The other quantities are unchecked. No measured shift was compared for B. No measured shift was compared for Th.", "limits": "There is no silicon channel, gate metal or fixed charge, and the layer was put at the interface by hand. The potentials have no explicit long-range electrostatics. PET-MAD's energies favour large dipoles more than r²SCAN's do, so it probably exaggerates differences between layers. The slab's free faces can set its gap. The melt's height is fixed by an assumed volume for each oxide, which the added thickness mostly repeats.", "note": "This is one small glass. Its step scatters from glass to glass by 0.6 to 1.2 V, depending on the layer, so only the mean of many is a prediction. A state's shares are as the DFT code divides it among the atoms, and another division would give other shares.", "zero_of_the_shifts": "The blank only adds HfO₂ to HfO₂, which should shift nothing, yet its vacuum step lies 0.26 ± 0.05 V from that of the stack with no layer, for an unknown cause. So the zero of these shifts is unsure by about that much, and those from the blank were mostly more negative than the measured ones.", "threshold_shift_of_all_cells_V": {"mean": -0.376, "standard_error": 0.064, "cells": 128, "mean_from_the_stack_with_no_layer": -0.111}, "r2SCAN": {"vacuum_step_hafnia_less_silica_eV": -2.845, "slab_gap_eV": 3.519, "highest_filled_state_shares": {"Si": 0.02, "O": 0.89, "Hf": 0.01, "Th": 0.08, "B": 0.0}, "lowest_empty_state_shares": {"Si": 0.0, "O": 0.39, "Hf": 0.61, "Th": 0.0, "B": 0.0}, "threshold_shift_V": 1.05, "largest_force_left_eV_per_angstrom": 0.102, "dopants": {"B": {"effective_coordination_number": 2.91, "oxygen_bond_angstrom": 1.38, "share_of_its_oxygens_on_Si": 0.33, "share_of_its_oxygens_on_Hf": 0.17}, "Th": {"effective_coordination_number": 5.31, "oxygen_bond_angstrom": 2.315, "share_of_its_oxygens_on_Si": 0.48, "share_of_its_oxygens_on_Hf": 0.45}}, "Si_O_Si_bridges": 37, "oxygens_on_one_Si": 22, "O_O_bonds": 0}, "structure_from_the_learned_potentials": {"cell_angstrom": [10.5, 10.5, 29.0], "elements": "Si O O Si O O Si O O O O O O O O O O O Si Si O Si O O O O Si Si O O Si O O Si Si O Si O Si Si O O O O Si Si O O O O O O O Si Si O O O Si Si Si O O Si O O O Si O O O Si O O O O Hf O O O O Hf O O O O Hf O O O O O O Hf O Hf O O Hf O O O O Hf Hf Hf Hf Hf O Hf Hf Hf Hf O Hf Hf Hf O Hf O O O O Hf O Hf O O O O O O O O O O Hf O O Hf O Hf O O O O O O O O Th O O O B Th Th Th O Th O Th O B O O O", "tags": "00100110100011011001000010011011101100100111100001101101110010010111010111121121111211222212122221221222112121112122112211122111221212221122211211111111111111111111111", "positions_angstrom": [[9.808, 4.388, 5.829], [6.827, 3.411, 7.623], [6.281, 1.877, 13.314], [0.954, 9.727, 6.277], [6.502, 7.398, 5.281], [3.114, 8.378, 9.087], [2.895, 4.436, 8.974], [2.878, 5.903, 8.185], [8.68, 7.485, 9.594], [0.759, 0.532, 5.291], [5.803, 4.938, 5.833], [9.678, 7.114, 7.285], [3.036, 2.175, 11.279], [0.369, 9.464, 14.232], [9.866, 4.404, 7.444], [4.671, 0.102, 11.302], [0.498, 4.178, 14.294], [4.779, 7.23, 7.118], [6.358, 0.833, 6.265], [7.798, 1.223, 13.026], [8.28, 4.0, 5.435], [10.03, 7.358, 5.721], [0.396, 3.266, 5.336], [7.738, 0.859, 7.163], [6.326, 4.682, 9.916], [0.888, 8.255, 5.595], [6.811, 3.658, 6.026], [10.075, 7.004, 10.306], [2.153, 10.105, 10.842], [4.859, 0.7, 6.981], [10.389, 4.15, 8.926], [0.279, 6.916, 14.699], [5.283, 5.219, 12.206], [3.263, 0.778, 7.415], [5.908, 3.478, 8.94], [4.788, 6.659, 9.754], [3.914, 7.117, 8.461], [10.159, 9.804, 7.299], [10.156, 8.346, 15.192], [6.037, 6.415, 6.476], [4.265, 3.652, 8.442], [2.972, 4.507, 10.636], [6.646, 2.21, 9.725], [1.46, 3.685, 8.76], [5.764, 5.92, 10.803], [0.844, 1.93, 6.141], [7.196, 6.24, 7.634], [6.655, 10.052, 5.284], [10.175, 5.834, 5.155], [4.572, 0.738, 17.928], [10.479, 5.522, 9.787], [2.39, 1.992, 6.704], [0.656, 8.122, 9.89], [3.343, 0.706, 10.615], [7.415, 8.677, 5.678], [5.608, 0.238, 15.862], [9.298, 3.205, 9.678], [3.35, 0.955, 9.008], [9.21, 0.554, 7.81], [8.287, 7.394, 8.053], [1.109, 3.524, 15.67], [6.299, 2.237, 5.42], [8.869, 8.301, 5.033], [2.135, 8.536, 10.413], [10.222, 1.77, 7.341], [9.947, 6.889, 11.924], [8.377, 1.794, 11.642], [4.874, 7.014, 15.124], [7.6, 8.695, 7.32], [8.896, 0.654, 9.383], [2.43, 9.941, 6.945], [8.254, 2.002, 10.064], [6.233, 5.49, 20.25], [7.397, 3.571, 16.02], [4.908, 2.539, 16.262], [6.267, 9.08, 23.955], [2.693, 4.673, 18.294], [0.845, 0.442, 18.231], [2.769, 9.083, 23.957], [9.455, 2.642, 19.513], [9.64, 7.962, 20.046], [0.808, 1.582, 19.812], [3.22, 0.352, 13.758], [4.514, 6.678, 21.953], [7.474, 10.136, 13.014], [5.448, 5.487, 15.437], [4.512, 2.68, 23.529], [9.765, 6.642, 23.914], [1.016, 9.402, 22.144], [2.766, 3.828, 23.967], [7.822, 4.893, 13.669], [6.263, 1.387, 23.9], [2.762, 9.744, 16.382], [2.766, 0.017, 22.424], [1.008, 1.432, 21.944], [6.268, 0.018, 22.427], [4.512, 1.427, 21.943], [2.798, 0.677, 20.082], [9.767, 0.022, 22.43], [9.767, 9.085, 23.962], [1.321, 3.35, 19.057], [4.517, 9.4, 22.138], [8.016, 1.431, 21.948], [4.517, 7.934, 23.534], [9.924, 4.324, 18.52], [7.966, 1.287, 19.803], [1.013, 2.68, 23.534], [1.764, 0.129, 14.977], [6.26, 3.828, 23.957], [0.868, 6.873, 19.922], [7.98, 6.758, 19.717], [8.907, 3.678, 14.79], [8.018, 7.934, 23.534], [8.129, 5.235, 18.286], [6.264, 5.268, 22.433], [2.764, 5.269, 22.439], [4.673, 6.849, 19.853], [9.802, 5.434, 20.311], [1.016, 7.936, 23.539], [9.764, 1.389, 23.904], [8.174, 8.013, 18.044], [10.19, 3.702, 16.57], [2.737, 5.834, 20.221], [9.766, 5.272, 22.44], [8.019, 6.68, 21.952], [2.691, 9.86, 18.306], [9.772, 0.2, 20.321], [6.208, 0.273, 20.29], [8.017, 4.154, 22.147], [8.02, 9.403, 22.142], [0.885, 5.776, 18.239], [2.766, 6.641, 23.91], [10.477, 8.804, 16.702], [2.762, 1.386, 23.895], [1.015, 4.155, 22.152], [6.269, 6.638, 23.904], [9.792, 9.312, 18.479], [8.799, 1.848, 14.133], [4.511, 4.151, 22.142], [8.014, 2.682, 23.534], [9.763, 3.831, 23.966], [4.703, 1.664, 19.788], [1.371, 8.561, 19.058], [1.012, 6.683, 21.956], [5.704, 7.808, 13.932], [2.366, 4.261, 16.354], [8.19, 0.127, 18.209], [4.099, 8.608, 18.978], [1.327, 1.951, 15.517], [6.827, 7.01, 11.304], [6.248, 9.209, 17.778], [6.533, 2.565, 19.178], [4.386, 5.817, 18.136], [6.369, 7.965, 19.8], [5.024, 1.229, 16.578], [6.08, 4.243, 17.649], [7.93, 7.18, 13.143], [1.731, 6.153, 13.238], [8.558, 8.221, 14.962], [5.198, 10.1, 13.4], [2.442, 7.577, 11.696], [5.346, 3.87, 13.905], [4.046, 3.34, 18.999], [3.032, 3.502, 11.612], [3.097, 3.918, 12.926], [3.356, 6.801, 14.575], [5.202, 7.86, 16.449]]}, "structure_after_r2SCAN": {"cell_angstrom": [10.5, 10.5, 29.0], "elements": "Si O O Si O O Si O O O O O O O O O O O Si Si O Si O O O O Si Si O O Si O O Si Si O Si O Si Si O O O O Si Si O O O O O O O Si Si O O O Si Si Si O O Si O O O Si O O O Si O O O O Hf O O O O Hf O O O O Hf O O O O O O Hf O Hf O O Hf O O O O Hf Hf Hf Hf Hf O Hf Hf Hf Hf O Hf Hf Hf O Hf O O O O Hf O Hf O O O O O O O O O O Hf O O Hf O Hf O O O O O O O O Th O O O B Th Th Th O Th O Th O B O O O", "tags": "00100110100011011001000010011011101100100111100001101101110010010111010111121121111211222212122221221222112121112122112211122111221212221122211211111111111111111111111", "positions_angstrom": [[9.808, 4.388, 5.829], [6.827, 3.411, 7.623], [6.17, 2.011, 13.214], [0.954, 9.727, 6.277], [6.502, 7.398, 5.281], [3.124, 8.402, 9.056], [2.887, 4.434, 8.951], [2.878, 5.903, 8.185], [8.68, 7.491, 9.591], [0.759, 0.532, 5.291], [5.803, 4.938, 5.833], [9.678, 7.114, 7.285], [2.899, 2.228, 11.248], [0.161, 9.789, 14.165], [9.866, 4.404, 7.444], [4.582, 0.174, 11.271], [0.256, 4.414, 14.191], [4.779, 7.23, 7.118], [6.358, 0.833, 6.265], [7.688, 1.336, 12.998], [8.28, 4.0, 5.435], [10.03, 7.358, 5.721], [0.396, 3.266, 5.336], [7.738, 0.859, 7.163], [6.304, 4.666, 9.923], [0.888, 8.255, 5.595], [6.811, 3.658, 6.026], [10.084, 7.009, 10.268], [2.06, 10.161, 10.754], [4.859, 0.7, 6.981], [10.391, 4.144, 8.919], [0.27, 7.238, 14.667], [5.148, 5.304, 12.149], [3.263, 0.778, 7.415], [5.901, 3.466, 8.933], [4.792, 6.689, 9.742], [3.914, 7.117, 8.461], [10.159, 9.804, 7.299], [10.035, 8.619, 15.124], [6.037, 6.415, 6.476], [4.265, 3.652, 8.442], [2.93, 4.546, 10.606], [6.638, 2.201, 9.72], [1.457, 3.676, 8.742], [5.749, 5.927, 10.774], [0.844, 1.93, 6.141], [7.196, 6.24, 7.634], [6.655, 10.052, 5.284], [10.175, 5.834, 5.155], [4.281, 1.15, 17.786], [10.478, 5.517, 9.785], [2.39, 1.992, 6.704], [0.652, 8.119, 9.809], [3.249, 0.769, 10.589], [7.415, 8.677, 5.678], [5.367, 0.591, 15.77], [9.297, 3.207, 9.67], [3.337, 1.006, 8.994], [9.21, 0.554, 7.81], [8.287, 7.394, 8.053], [0.924, 3.835, 15.566], [6.299, 2.237, 5.42], [8.869, 8.301, 5.033], [2.11, 8.587, 10.338], [10.222, 1.77, 7.341], [9.975, 6.938, 11.895], [8.368, 1.852, 11.642], [4.804, 7.211, 14.987], [7.6, 8.695, 7.32], [8.893, 0.655, 9.388], [2.43, 9.941, 6.945], [8.249, 2.01, 10.052], [5.937, 5.926, 20.129], [7.288, 3.759, 16.114], [4.666, 2.894, 16.102], [5.963, 9.551, 23.81], [2.412, 5.103, 18.156], [0.551, 0.873, 18.085], [2.465, 9.554, 23.812], [9.162, 3.07, 19.37], [9.352, 8.392, 19.911], [0.511, 2.017, 19.656], [3.098, 0.548, 13.633], [4.21, 7.148, 21.808], [7.35, 10.254, 12.998], [5.358, 5.699, 15.363], [4.208, 3.15, 23.384], [9.462, 7.112, 23.769], [0.712, 9.873, 21.999], [2.462, 4.299, 23.821], [7.664, 4.992, 13.655], [5.959, 1.858, 23.755], [2.506, 10.093, 16.267], [2.462, 0.488, 22.278], [0.704, 1.903, 21.799], [5.964, 0.489, 22.282], [4.208, 1.898, 21.798], [2.504, 1.106, 19.95], [9.463, 0.492, 22.285], [9.463, 9.556, 23.816], [1.041, 3.794, 18.956], [4.213, 9.871, 21.993], [7.712, 1.902, 21.802], [4.214, 8.404, 23.388], [9.638, 4.746, 18.367], [7.674, 1.715, 19.65], [0.709, 3.15, 23.389], [1.598, 0.464, 14.8], [5.957, 4.299, 23.811], [0.577, 7.295, 19.77], [7.699, 7.195, 19.57], [8.717, 3.794, 14.778], [7.715, 8.405, 23.389], [7.858, 5.671, 18.157], [5.96, 5.739, 22.288], [2.46, 5.74, 22.294], [4.377, 7.274, 19.701], [9.511, 5.866, 20.175], [0.712, 8.407, 23.394], [9.46, 1.86, 23.759], [7.891, 8.436, 17.915], [10.035, 3.986, 16.503], [2.446, 6.268, 20.089], [9.462, 5.742, 22.295], [7.715, 7.151, 21.806], [2.389, 10.272, 18.173], [9.476, 0.64, 20.188], [5.915, 0.699, 20.158], [7.713, 4.625, 22.002], [7.716, 9.873, 21.996], [0.595, 6.198, 18.091], [2.462, 7.112, 23.765], [10.263, 9.112, 16.646], [2.458, 1.857, 23.75], [0.711, 4.626, 22.007], [5.965, 7.109, 23.759], [9.508, 9.732, 18.34], [8.624, 1.946, 14.173], [4.207, 4.622, 21.996], [7.71, 3.153, 23.388], [9.459, 4.302, 23.821], [4.407, 2.093, 19.642], [1.091, 9.007, 18.988], [0.708, 7.153, 21.811], [5.669, 7.898, 13.766], [2.134, 4.669, 16.222], [7.891, 0.546, 18.07], [3.82, 9.016, 18.796], [1.248, 2.284, 15.427], [6.862, 6.969, 11.249], [5.964, 9.612, 17.64], [6.228, 2.987, 19.078], [4.112, 6.229, 18.0], [6.074, 8.384, 19.657], [4.76, 1.595, 16.453], [5.844, 4.642, 17.512], [7.893, 7.268, 13.092], [1.623, 6.321, 13.191], [8.453, 8.377, 14.887], [5.088, 10.225, 13.36], [2.431, 7.677, 11.643], [5.17, 3.97, 13.83], [3.755, 3.745, 18.822], [2.917, 3.554, 11.581], [2.955, 3.975, 12.899], [3.286, 7.025, 14.478], [5.102, 8.185, 16.243]]}, "run_times": ["melt and quench of 2 cells with the learned potential PET-MAD, 64 runs (167 atoms): 2,367 to 5,486 s each on 4 vCPUs (AMD EPYC, Intel Xeon).", "r²SCAN relaxation, 128 runs (167 atoms): 151 to 1,305 s each on 16 vCPUs (AMD EPYC, Intel Xeon).", "HSE06 single point, 4 runs (167 atoms): 779 to 1,494 s each on 16 vCPUs (AMD EPYC, Intel Xeon)."]}